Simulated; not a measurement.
{"formula": "Rb3K3MgBr8", "space_group": "R-3m", "property": "electric field gradients and quadrupole couplings", "method": {"name": "r²SCAN+rVV10", "program": "dft", "known_error": "In our tests on 74 crystals, 83 quadrupole couplings of various elements lay typically 10% from the measured ones, and within 25% four times in five, though small ones can be far off."}, "notes": ["The gradients are for atoms at rest. Vzz is the tensor's principal value of largest size. A coupling is the size of eQVzz/h, for the isotope's tabulated quadrupole moment Q (Stone, IAEA, INDC(NDS)-0833, 2021). A site's number counts its element's sites in the structure's order.", "The remaining notes are on the crystal's structure and ground state.", "The gap of a halide in r²SCAN+rVV10 is typically 25 to 35% too narrow, by our tests."], "caution": "Some of these results are doubtful; see the notes after them.", "values": {"sites": {"Rb": {"Vzz_1e21_V_per_m2": 3.23, "asymmetry": 0.68, "isotope": "87Rb", "quadrupole_coupling_size_MHz": 10.4, "highest_NQR_line_MHz": 5.6}, "K": {"Vzz_1e21_V_per_m2": 1.27, "asymmetry": 0.82, "isotope": "39K", "quadrupole_coupling_size_MHz": 1.85, "highest_NQR_line_MHz": 1.02}, "Mg": {"Vzz_1e21_V_per_m2": -0.05, "asymmetry": 0.0, "isotope": "25Mg", "quadrupole_coupling_size_MHz": 0.242, "highest_NQR_line_MHz": 0.072}, "Br1": {"Vzz_1e21_V_per_m2": -0.99, "asymmetry": 0.0, "Vzz_axis": "along c", "isotope": "79Br", "quadrupole_coupling_size_MHz": 7.43, "highest_NQR_line_MHz": 3.71}, "Br2": {"Vzz_1e21_V_per_m2": 9.06, "asymmetry": 0.11, "Vzz_axis": "towards a neighbouring Mg", "isotope": "79Br", "quadrupole_coupling_size_MHz": 67.7, "highest_NQR_line_MHz": 33.9}}}, "structure": {"cell": {"a": 9.425, "c": 22.335}, "sites": [["Rb", "9d", 0.5, 0, 0.5], ["K", "9e", 0.5, 0, 0], ["Mg", "3b", 0, 0, 0.5], ["Br", "6c", 0, 0, 0.2547], ["Br", "18h", 0.1359, 0.8641, 0.5715]], "relaxed_in": "r²SCAN+rVV10", "starting_structure": "a calculated one from the Alexandria database"}, "ground_state": {"method": "r²SCAN+rVV10", "program": "dft", "energy_above_hull_meV_per_atom": 33, "magnetic_order": "none"}, "notes_on_the_results": {"notes": ["By Löwdin's projections, Br1's p orbital along the axis of Vzz holds 1.94 electrons, and the two across it 1.93 each on average; Br2's p orbital along the axis of Vzz holds 1.90 electrons, and the two across it 1.94 each on average. These counts move charge from anions to cations, so they compare only between sites with like neighbours, and to about 0.03 electron. In our tests an imbalance of under 0.2 electron followed the gradient poorly.", "Where the asymmetry is near 1, Vzz's sign and axis say little."]}, "run_times": {"this_property": ["r²SCAN+rVV10 single point with electric field gradients (15 atoms, 4×4×4 k-mesh): 36 s on 4 vCPUs (Intel Xeon).", "r²SCAN+rVV10 single point (15 atoms, 4×4×4 k-mesh): 43 s on 4 vCPUs (Intel Xeon).", "Together these used 5.3 vCPU-minutes."]}}